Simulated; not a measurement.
{"formula": "C4H4Ag2O4S", "space_group": "P2_1/c", "property": "relaxed structure and formation energy", "method": {"name": "r²SCAN+rVV10", "program": "dft", "known_error": "On molecular and organic crystals with hydrogen in our tests, none with a Hubbard U, it put 14 formation energies 0.1 eV per atom below their measured enthalpies, and made volumes 5% too small, on average. Its competing phases and elements may have used any of our builds. Put on one zero, their energies agreed within 0.13 meV per atom in nine of ten, but about one magnetic run in fifty ended in another state."}, "notes": ["The hull is built from a list of measured and predicted phases of these elements, in the same method. Most of those were relaxed by a learned potential and then loosely by DFT, which in a few left the potential's cell as it was.", "In our tests the cohesive energies of 22 transition metals missed by 0.4 eV per atom on average, and a compound carries its elements' errors in proportion.", "The formation energy leaves out zero-point energy, which matters with so much hydrogen.", "An organic compound can lie far above the hull and still keep, since its bonds change only over high barriers.", "The groups are judged by their atoms' distances, and leave out bonds to metals.", "A label such as Ag1 counts that element's sites, in the structure's order.", "The formation energy is relative to fcc Ag, H₂ molecules, graphite, O₂ molecules and orthorhombic S₈.", "Our list of phases has no other structure of this formula, so none was compared.", "r²SCAN+rVV10 puts Cu's and Ag's filled d levels too high, so such a compound's gap is typically 0.6 to 1.1 eV too narrow, and can close."], "structure": {"cell": {"a": 5.133, "b": 20.441, "c": 6.522, "beta": 109.59}, "sites": [["Ag", "4e", 0.1138, 0.0957, 0.1142], ["Ag", "4e", 0.1703, 0.6528, 0.1256], ["H", "4e", 0.4339, 0.0646, 0.5708], ["H", "4e", 0.4035, 0.564, 0.643], ["H", "4e", 0.4387, 0.6911, 0.5418], ["H", "4e", 0.5049, 0.1943, 0.6756], ["C", "4e", 0.2378, 0.2431, 0.2844], ["C", "4e", 0.2672, 0.5058, 0.238], ["C", "4e", 0.3968, 0.0602, 0.7259], ["C", "4e", 0.4017, 0.1944, 0.7971], ["O", "4e", 0.0088, 0.7477, 0.2233], ["O", "4e", 0.0329, 0.5065, 0.2593], ["O", "4e", 0.3645, 0.1899, 0.287], ["O", "4e", 0.4068, 0.5555, 0.2273], ["S", "4e", 0.1694, 0.1251, 0.7539]], "relaxed_in": "r²SCAN+rVV10", "before_relaxation": {"source": "a measured one from the Crystallography Open Database", "space_group": "P2_1/c", "cell": {"a": 5.211, "b": 20.355, "c": 6.762, "beta": 109.05}, "sites": [["Ag", "4e", 0.129, 0.0951, 0.1243], ["Ag", "4e", 0.1696, 0.6539, 0.1035], ["H", "4e", 0.4225, 0.0651, 0.5973], ["H", "4e", 0.4333, 0.5628, 0.6593], ["H", "4e", 0.4638, 0.6913, 0.5568], ["H", "4e", 0.4887, 0.1953, 0.7018], ["C", "4e", 0.24, 0.2415, 0.2942], ["C", "4e", 0.2627, 0.5066, 0.2392], ["C", "4e", 0.3924, 0.0601, 0.7306], ["C", "4e", 0.3985, 0.1949, 0.8066], ["O", "4e", 0.0059, 0.7457, 0.2194], ["O", "4e", 0.0327, 0.5068, 0.2633], ["O", "4e", 0.3654, 0.1888, 0.3005], ["O", "4e", 0.3938, 0.5565, 0.2245], ["S", "4e", 0.1706, 0.1253, 0.7634]]}}, "values": {"formation_energy_eV_per_atom": -0.521, "energy_above_hull_meV_per_atom": 204, "cohesive_energy_eV_per_atom": 4.59, "band_gap_eV": 2.75, "gap_is_direct": false, "least_direct_gap_eV": 2.96, "density_g_per_cm3": 3.75, "volume_Å3_per_atom": 10.75, "magnetic_order": "none", "covalent_groups_of_non_metals_per_formula_unit": {"C4H4O4S": 1}, "dimensions_of_bonding": 3, "is_polar": false, "nearest_neighbours_Å": {"H–C": 1.09, "C–O": 1.25, "C–S": 1.81, "Ag–O": 2.23}, "neighbours": {"Ag1": "3 O (1 at 2.23, 1 at 2.38 and 1 at 2.47 Å), 1 S at 2.53 Å and 1 Ag at 2.83 Å [AgO₃S, all to one side, with angles of 76 to 134°]", "Ag2": "3 O (1 at 2.28, 1 at 2.31 and 1 at 2.39 Å), 1 S at 2.57 Å and 1 Ag at 2.83 Å [AgO₃S, with angles of 79 to 149°]", "H1, H2, H3 and H4": "1 C at 1.09 to 1.10 Å", "C1 and C2": "2 O at 1.25 to 1.26 Å (125° apart) and 1 C at 1.52 Å", "C3 and C4": "2 H at 1.09 to 1.10 Å (108° apart), 1 C at 1.52 Å and 1 S at 1.81 to 1.82 Å (C–C–S 109 to 110°)", "O1 and O2": "1 C at 1.25 to 1.26 Å and 1 Ag at 2.23 to 2.28 Å (C–O–Ag 112 to 120°)", "O3 and O4": "1 C at 1.26 Å and 2 Ag at 2.31 to 2.47 Å", "S": "2 C at 1.81 and 1.82 Å (100° apart) and 2 Ag at 2.53 and 2.57 Å"}, "lowest_mixture_of_other_formulas": [{"formula": "H2O", "space_group": "R-3", "share_of_atoms": 0.4, "formation_energy_eV_per_atom": -1.067, "structure_is_from": "the Materials Project"}, {"formula": "Ag2S", "space_group": "P2_1/c", "share_of_atoms": 0.2, "formation_energy_eV_per_atom": -0.107, "structure_is_from": "the Materials Project"}, {"formula": "CO2", "space_group": "Pa-3", "share_of_atoms": 0.2, "formation_energy_eV_per_atom": -1.384, "structure_is_from": "the Materials Project"}, {"formula": "C", "share_of_atoms": 0.2}], "energy_above_that_mixture_meV_per_atom": 204}, "measured": ["Measured at an unlisted temperature: a = 5.211 Å, b = 20.355 Å, c = 6.762 Å and β = 109.05° (Hao et al., Acta Crystallographica C, 2013; COD 2019084). The relaxed volume is 4.9% smaller. In the measured cell, the relaxed fractional coordinates put every atom but H within 0.15 Å of its measured place, and every H within 0.23 Å. A measured place of H is often rough, above all where it was found with X-rays, which hardly see H and put it too near the atom that it is bonded to.", "Measured: volume 11.30 Å³/atom (296 K, diffraction)."], "notes_on_the_results": {"notes": ["DFT reaches this structure both by itself and after a learned potential has taken the relaxation's first steps. No distortion of lower symmetry was looked for, except any that an order of spins or orbitals brings, so the crystal may be unstable against one.", "Through its 3 O and 1 S, each Ag shares an edge with 1 Ag, and a corner with 1 Ag (Ag–S–Ag 134°). That count leaves out C.", "The relaxed crystal is itself among the listed phases, and the Materials Project or the COD lists a sample in its space group.", "No moments survive from a start with parallel spins.", "The band gap is indirect, from a point near k = (0.28, 0.06, −0.45) to Γ. The least direct gap lies at a point near k = (0.13, 0, −0.2). Here k is in the reciprocal axes of the conventional cell."]}, "run_times": {"relaxation_and_ground_state": ["The learned potential PET-MAD, first guess at the structure, which DFT may not use (60 atoms): 31 s on 4 vCPUs (AMD EPYC).", "r²SCAN+rVV10 single point, 3 runs (60 atoms): from 22 s (20 k-points, spin-polarised) to 28 s (60 k-points) on 16 vCPUs (AMD EPYC), summing to 73 s.", "r²SCAN+rVV10 relaxation, 2 runs (60 atoms): 21 s (10 k-points, 8 steps) and 33 s (20 k-points, 10 steps) on 16 vCPUs (AMD EPYC).", "r²SCAN+rVV10 single point with band energies, 3 runs (60 atoms, 20 k-points): from 22 s (bands at 32 k-points) to 38 s (bands at 52 k-points) on 16 vCPUs (AMD EPYC), summing to 88 s.", "Together these used 59 vCPU-minutes."]}}